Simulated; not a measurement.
{"title": "HF replacing NH₂ on (*N)₃Si(NH₂), with H₂O as the proton's relay, on amorphous Si₃N₄ with 4.3 NH₂ and 4.3 NH per nm², at site 1", "sort": "exchange of an end group", "process": "chemical etching, by neutral molecules or atoms in a vacuum, with no ions, light or solvent", "equation": "(*N)₃Si(NH₂) + HF(g) + H₂O(g) → (*N)₃SiF + H₂O(g) + NH₃(g)", "notation": "A star marks an atom that is bound to the rest of the solid, a dot a dangling bond, and (g) one molecule or atom in the gas.", "surface": "amorphous Si₃N₄ with 4.3 NH₂ and 4.3 NH per nm². The values are those of this slab's site 1 alone, and a glass's other sites can differ widely, even with the same formula.", "molecules": ["HF, hydrogen fluoride", "H₂O, water"], "series": [{"series": "A molecule breaks one of a surface atom's bonds (the etchant: HF; the surface: amorphous Si₃N₄ with 4.3 NH₂ and 4.3 NH per nm²; the site: 1; the bond: to NH₂; the atom's end groups: (NH₂); the atom's bonds to the solid: 3)", "what_changes": "the proton's relay", "here": "H₂O"}, {"series": "A molecule breaks one of a surface atom's bonds (the etchant: HF; the proton's relay: H₂O; the atom's end groups: (NH₂); the atom's bonds to the solid: 3; the kind of bond: an end group's)", "what_changes": "the surface and its site", "here": "amorphous Si₃N₄ with 4.3 NH₂ and 4.3 NH per nm²; site 1; (*N)₃Si(NH₂); bond to NH₂"}], "method": {"slab": "The slab was cut from a glass that learned NEP potentials quenched from the melt, and that r²SCAN+rVV10 relaxed to zero stress. Its lower part is held, and the cut bonds there are capped with H. The learned PET-MAD-S 1.6 annealed both the glass and the slab's top, and r²SCAN+rVV10 then chose among several forms. For this record DFT relaxed all but the 39 held atoms of the slab's 105 (Si₃₁N₄₆H₂₈), in a periodic cell of 10.73 by 10.87 Å at 87° (1.16 nm²) that is 25 Å high. The cell's sides and the held atoms' places were set beforehand, with our DFT code, another plane-wave PAW code.", "dft": "Plane-wave PAW DFT in VASP 6.6.1, with a cutoff of 500 eV, the Γ point alone, Gaussian smearing of 0.01 eV and a dipole correction. Each gas is one molecule in a box, at the same cutoff. The PAW datasets are VASP's F_GW_new, H_GW, N_GW_new, O_GW_new and Si, whose projectors are applied in real space on slabs. Structures were converged on r²SCAN+rVV10's own forces, to 0.03 eV/Å unless a doubt says otherwise, by our optimiser, in which a learned potential only chooses the next point. Each energy is then a single point from a fresh start, with its total moment held at a whole number. Where a closed shell on a slab had orbitals that polarise easily, or a narrow gap, a start with opposed moments was tried too, and a triplet if that won, if the gap was narrow or, in r²SCAN+rVV10, if one atom had filled and empty levels close together. A molecule with a small gap was tried at other total moments. Other methods began from r²SCAN+rVV10's moments, and on a slab kept an open shell's total. The lowest state is given, and that search can miss a lower one. The values in HSE06-D3(BJ), rev-vdW-DF2 and RPBE are such single points on r²SCAN+rVV10's structures, and not those methods' own minima or saddles. RPBE has no dispersion term, so can put a state that dispersion binds, as it does a large adsorbed molecule, far too high. Short launches in RPBE start each run, seed its spins, and print the charges of r²SCAN+rVV10's orbitals, which they then hold still. Their energies and forces, of which VASP can warn, aren't used. HSE06's exact exchange is on VASP's coarser grid (PRECFOCK = Fast), which by an estimate puts about 1% of such cases off by 0.02 to 0.05 eV, or over 10% of a small value.", "search": "Paths were searched with the potential PET-MAD (PET-MAD-S 1.6, learned from r²SCAN without spin), with D3(BJ) added. From 1 choice of reacting atoms it relaxed 176 poses with the bonds half made, tried to climb from 26 of them to saddles, and drove the bonds from 16 other starts, and found 15 paths, repeats included. 8 of the lowest paths were then tried in DFT. The record gives one that runs downhill from the gas if there is one, and otherwise the lowest, preferring those without side reactions. Each saddle has a negative curvature in DFT, and was followed down on both sides. A lower path, or another reaction altogether, may exist. Any barrier between the gas and the path's start wasn't searched for in DFT. Beside those counts, a second search from 30 new starts, with another learned potential, offered DFT two further paths. The lowest product was also sought by a second search, from new starts. Adsorbed forms were then sought again, by 350 relaxations on PET-MAD, this time also keeping those in which a proton passes to a base. Some began on the nearby NH₂ groups, which was only tried for hydrogen halides. DFT relaxed 3 of the new forms.", "zero_point_terms": "They are harmonic, from the vibrations of 12 atoms at and around the reacting bonds, with all the others held. DFT's are from central differences of 0.03 Å, which soften the turning of an X–H, so that a free H₂'s or HF's reads up to about 200i cm⁻¹. "}, "known_errors": ["Where 17 saddles from the same search were set against experiments, mostly for small molecules on silicon and metals, r²SCAN+rVV10's energy from the gas was off by 0.38 eV on average (70% of their mean size), and too low in 16. Against seven measured activation energies of eliminations from silanes, halodisilanes and germanes in the gas, r²SCAN+rVV10 with zero-point terms was off by 0.18 eV on average (8%), and missed our mark on the changes between like reactions (0.28 eV off, or about 100% of their mean size). On those molecules ωB97M-V (7%) and CCSD(T) (5%) met our marks. The highest step of one atom's removal didn't predict the measured activation energies of eight whole etches of Si and SiO₂, and missed our mark. Three of those, all by halogens or their atoms, had a stage for which no path to a stable product was found, and the other five were off by 0.8 eV on average (about 80%). These checks, and any counts of repeated searches, are from calculations in our DFT code, another code. The quickest 26 of 28 steps that were searched afresh in both codes had the same sort of outcome, though in one a search found only a part of the path. Their r²SCAN+rVV10 barriers and other energies differed by a mean 0.018 eV (under 2%), and by at most 0.05 eV but for two reaction energies (0.13 and 0.28 eV), whose searches probably found different products. The other 2 weren't compared.", "In a random 44 steps with a whole barrier, a harder search from another seed moved that by a mean 0.04 eV (3%), and lowered no highest saddle by over 0.05 eV, but in two it found only a barrier 0.3 or 0.5 eV (5 or 48%) higher. Of eight with a partial or stray path, it lowered one by 1.05 eV (75% of those barriers' mean). Of 11 with no barrier, it gave a saddle in one. ", "Energies are electronic ones, extrapolated to no smearing, with no zero-point, thermal or entropy terms and no spin–orbit coupling. They hold for this slab and coverage, and the slab's size wasn't varied for this case.", "A lower adsorbed form may still lie nearby. "], "doubts": ["This is one patch of 1.2 nm² of one glass, whose sites differ from each other and from other patches'. Its top has tetrahedra that share an edge, which may be unusually reactive.", "Some of these results are doubtful; see the notes after them."], "reacting_bonds": {"mechanism_searched": "The reacting Si atom gains F, and the N atom from which it parts gains H. The proton goes by way of H₂O, which takes it and gives up one of its own.", "site_and_mechanism": "by a relay", "bonds_to_form": ["Si71–F106", "O108–H107", "N103–H109"], "bonds_to_break": ["F106–H107", "O108–H109", "Si71–N103"]}, "outcome": "Two saddles were found on the path.", "values": [{"quantity": "barrier, for a later part of the step", "definition": "The energy of saddle 1 less that of the adsorbed complex. It's the path's largest rise from a minimum to a later saddle. The path itself starts 0.55 eV above the latter, and no barrier between those two was calculated.", "eV": {"r²SCAN+rVV10": 1.15, "HSE06-D3(BJ)": 1.27, "rev-vdW-DF2": 1.12, "RPBE": 1.21}, "agreement": "The slab's 3 methods with dispersion span 0.15 eV, or 13% of r²SCAN+rVV10's value.", "zero_point_term_to_add_eV": {"r²SCAN+rVV10": 0.05}}, {"quantity": "saddle's energy from the gas, for a later part of the step", "definition": "The energy of saddle 1 less that of the reactants apart. It's negative where the saddle lies below the gas's level.", "eV": {"r²SCAN+rVV10": -0.6, "HSE06-D3(BJ)": -0.42, "rev-vdW-DF2": -0.56, "RPBE": 0.2}, "agreement": "The slab's 3 methods with dispersion agree on the sign, and span 0.18 eV, or 30% of r²SCAN+rVV10's value. RPBE, without dispersion, has the opposite sign to r²SCAN+rVV10.", "zero_point_term_to_add_eV": {"r²SCAN+rVV10": 0.24}}, {"quantity": "reverse barrier, for a part of the step", "definition": "The energy of saddle 1 less that of the path's end. It's the largest such rise on the way back from the path's end.", "eV": {"r²SCAN+rVV10": 1.51, "HSE06-D3(BJ)": 1.56, "rev-vdW-DF2": 1.38, "RPBE": 1.55}, "agreement": "The slab's 3 methods with dispersion span 0.18 eV, or 12% of r²SCAN+rVV10's value.", "zero_point_term_to_add_eV": {"r²SCAN+rVV10": 0.05}}, {"quantity": "adsorption energy", "definition": "The energy of the adsorbed complex less that of the reactants apart. It's negative where the gas binds, before it reacts. Only places near the reacting sites were searched.", "eV": {"r²SCAN+rVV10": -1.74, "HSE06-D3(BJ)": -1.69, "rev-vdW-DF2": -1.68, "RPBE": -1.02}, "agreement": "The slab's 3 methods with dispersion agree on the sign, and span 0.06 eV, or 3% of r²SCAN+rVV10's value. RPBE, without dispersion, has the same sign as r²SCAN+rVV10.", "zero_point_term_to_add_eV": {"r²SCAN+rVV10": 0.19}}, {"quantity": "reaction energy", "definition": "The energy of the products apart less that of the reactants apart. It's negative where the step releases energy. The surface after was relaxed from this path's end, and may not be in its lowest form.", "eV": {"r²SCAN+rVV10": -1.07, "HSE06-D3(BJ)": -0.96, "rev-vdW-DF2": -1.0, "RPBE": -1.16}, "agreement": "The slab's 3 methods with dispersion agree on the sign, and span 0.11 eV, or 10% of r²SCAN+rVV10's value. RPBE, without dispersion, has the same sign as r²SCAN+rVV10.", "zero_point_term_to_add_eV": {"r²SCAN+rVV10": 0.04}}, {"quantity": "reaction energy before anything leaves", "definition": "The energy of the path's end less that of the reactants apart.", "eV": {"r²SCAN+rVV10": -2.11, "HSE06-D3(BJ)": -1.98, "rev-vdW-DF2": -1.95, "RPBE": -1.35}, "agreement": "The slab's 3 methods with dispersion agree on the sign, and span 0.16 eV, or 8% of r²SCAN+rVV10's value. RPBE, without dispersion, has the same sign as r²SCAN+rVV10.", "zero_point_term_to_add_eV": {"r²SCAN+rVV10": 0.19}}, {"quantity": "desorption energy of what leaves", "definition": "The energy of the products apart less that of the path's end. It includes the surface's relaxation afterwards, and no barrier to it was searched for.", "eV": {"r²SCAN+rVV10": 1.04, "HSE06-D3(BJ)": 1.02, "rev-vdW-DF2": 0.95, "RPBE": 0.19}, "agreement": "The slab's 3 methods with dispersion agree on the sign, and span 0.09 eV, or 9% of r²SCAN+rVV10's value. RPBE, without dispersion, has the same sign as r²SCAN+rVV10.", "zero_point_term_to_add_eV": {"r²SCAN+rVV10": -0.15}}], "notes": ["Where two minima follow each other on the path, the saddle between them wasn't located. They can differ in conformation or in bonding.", "A separate search over sites and conformers found no product of this equation alone that lies more than 0.05 eV below this path's.", "No rate is given, since the barrier or the vibrations that were calculated don't support one."], "states": {"about": "All of these are r²SCAN+rVV10's, unless a key names another method. An atom's number is its place in the cell, and a bonded neighbour is any atom within about 1.3 times the sum of the covalent radii, which at a saddle can be a mere contact. Energies count from the surface before the step, with any arriving gas far away. An imaginary wavenumber is from DFT's curvature along a direction that the optimiser's model gave, so its size is roughly a lower limit. Stiff vibrations are the harmonic ones above 1300 cm⁻¹, of the atoms around the reacting bonds alone. A slab's gap and edges are those of the whole thin slab at its k-points, surface states and underside included, so they aren't the material's own. Where a molecule has no bound empty level, its LUMO is a state of its box. The dipole is the whole cell's, and is positive where its positive end is on top. Bader's charges are from VASP's smooth valence density, in basins that critic2 found, and in tests lay up to 0.23 e from those of our DFT code (about 6% of Si's, and 10% of H's). ", "in_order": [{"state": "the surface before the step", "is": "a minimum", "lengths_Å": {"Si71–N103": 1.73}, "stiff_vibrations_per_cm": [1571, 3479, 3559], "bonded_neighbours_Å": {"Si71": "N66 1.73, N103 1.73, N70 1.79, N58 1.79", "N103": "H105 1.01, H104 1.01, Si71 1.73"}, "bader_charges_e": {"Si71": 3.06, "N103": -1.63}, "gap_eV": {"r²SCAN+rVV10": 3.74, "HSE06-D3(BJ)": 4.34}, "band_edges_from_the_vacuum_eV": {"r²SCAN+rVV10": {"highest_filled": -4.52, "lowest_empty": -0.78}, "HSE06-D3(BJ)": {"highest_filled": -5.17, "lowest_empty": -0.83}}, "dipole_e_Å": 0.48}, {"state": "the first arriving gas", "is": "a molecule of HF", "lengths_Å": {"F106–H107": 0.92}, "stiff_vibrations_per_cm": [4055], "bonded_neighbours_Å": {"F106": "H107 0.92", "H107": "F106 0.92"}, "bader_charges_e": {"F106": -0.77, "H107": 0.77}, "homo_lumo_gap_eV": {"r²SCAN+rVV10": 9.72, "HSE06-D3(BJ)": 10.73}}, {"state": "the second arriving gas", "is": "a molecule of H₂O", "lengths_Å": {"O108–H109": 0.96}, "stiff_vibrations_per_cm": [1629, 3778, 3882], "bonded_neighbours_Å": {"O108": "H109 0.96, H110 0.96", "H109": "O108 0.96"}, "bader_charges_e": {"O108": -1.25, "H109": 0.62}, "homo_lumo_gap_eV": {"r²SCAN+rVV10": 7.19, "HSE06-D3(BJ)": 7.95}}, {"state": "the adsorbed complex", "is": "a minimum off the path, the lowest that was found with the gas whole, which may lie at another site", "energy_eV": -1.74, "lengths_Å": {"O108–H107": 1.36, "F106–H107": 1.03, "O108–H109": 0.99, "H110–N72": 1.73, "H109–N103": 1.87}, "stiff_vibrations_per_cm": [1338, 1572, 1711, 2092, 3040, 3294, 3467, 3547], "bonded_neighbours_Å": {"N72": "H90 1.01, Si69 1.77, Si59 1.78", "N103": "H105 1.02, H104 1.02, Si71 1.74", "F106": "H107 1.03", "H107": "F106 1.03", "O108": "H109 0.99, H110 1.00", "H109": "O108 0.99", "H110": "O108 1.00"}, "bader_charges_e": {"N72": -1.93, "N103": -1.64, "F106": -0.82, "H107": 0.74, "O108": -1.33, "H109": 0.65, "H110": 0.65, "sum over the atoms from the gas": -0.1}, "gap_eV": {"r²SCAN+rVV10": 3.89, "HSE06-D3(BJ)": 4.62}, "dipole_e_Å": 0.05}, {"state": "the path's start", "is": "a minimum", "energy_eV": -1.19, "lengths_Å": {"Si71–F106": 4.17, "O108–H107": 1.06, "N103–H109": 1.13, "F106–H107": 1.36, "O108–H109": 1.44, "Si71–N103": 1.81}}, {"state": "saddle 1", "is": "a saddle", "energy_eV": -0.6, "lengths_Å": {"Si71–F106": 2.3, "O108–H107": 1.01, "N103–H109": 1.06, "F106–H107": 1.54, "O108–H109": 1.69, "Si71–N103": 1.84}, "angles_deg": {"H107–F106–Si71": 102, "N103–Si71–F106": 71, "F106–H107–O108": 157, "H109–O108–H107": 77, "O108–H109–N103": 160, "Si71–N103–H109": 107}, "bonded_neighbours_Å": {"Si71": "N66 1.71, N70 1.76, N103 1.84, N58 1.88", "N103": "H105 1.02, H104 1.02, H109 1.06, Si71 1.84", "F106": "none", "H107": "O108 1.01", "O108": "H110 0.96, H107 1.01", "H109": "N103 1.06"}, "bader_charges_e": {"Si71": 3.05, "N103": -1.53, "F106": -0.84, "H107": 0.68, "O108": -1.29, "H109": 0.56}, "gap_eV": {"r²SCAN+rVV10": 3.78, "HSE06-D3(BJ)": 4.46}, "dipole_e_Å": 0.09}, {"state": "intermediate 1", "is": "a minimum", "energy_eV": -1.46, "lengths_Å": {"Si71–F106": 1.67, "O108–H107": 0.96, "N103–H109": 1.02, "F106–H107": 3.54, "O108–H109": 2.2, "Si71–N103": 2.02}}, {"state": "intermediate 2", "is": "a minimum", "energy_eV": -1.52, "lengths_Å": {"Si71–F106": 1.67, "O108–H107": 0.98, "N103–H109": 1.01, "F106–H107": 2.27, "O108–H109": 4.5, "Si71–N103": 2.08}}, {"state": "saddle 2", "is": "a saddle", "energy_eV": -1.42, "lengths_Å": {"Si71–F106": 1.63, "O108–H107": 0.98, "N103–H109": 1.01, "F106–H107": 2.36, "O108–H109": 4.88, "Si71–N103": 2.65}, "angles_deg": {"H107–F106–Si71": 88, "N103–Si71–F106": 68, "F106–H107–O108": 111, "H109–O108–H107": 70, "O108–H109–N103": 96, "Si71–N103–H109": 109}, "stiff_vibrations_per_cm": [1610, 1658, 1677, 3367, 3497, 3557, 3570, 3813], "bonded_neighbours_Å": {"N103": "H109 1.01, H104 1.02, H105 1.02", "F106": "Si71 1.63", "H107": "O108 0.98", "O108": "H110 0.96, H107 0.98", "H109": "N103 1.01"}, "bader_charges_e": {"Si71": 3.09, "N103": -1.32, "F106": -0.88, "H107": 0.65, "O108": -1.28, "H109": 0.4}, "gap_eV": {"r²SCAN+rVV10": 3.89, "HSE06-D3(BJ)": 4.6}, "dipole_e_Å": 0.25}, {"state": "the path's end", "is": "a minimum", "energy_eV": -2.11, "lengths_Å": {"Si71–F106": 1.61, "O108–H107": 0.98, "N103–H109": 1.02, "F106–H107": 2.66, "O108–H109": 6.31, "Si71–N103": 3.94}, "stiff_vibrations_per_cm": [1645, 1659, 1679, 3338, 3491, 3501, 3550, 3809], "bonded_neighbours_Å": {"N103": "H109 1.02, H105 1.02, H104 1.02", "F106": "Si71 1.61", "H107": "O108 0.98", "O108": "H110 0.96, H107 0.98", "H109": "N103 1.02"}, "bader_charges_e": {"Si71": 3.1, "N103": -1.27, "F106": -0.87, "H107": 0.65, "O108": -1.29, "H109": 0.4}, "gap_eV": {"r²SCAN+rVV10": 3.88, "HSE06-D3(BJ)": 4.54}, "dipole_e_Å": 0.3}, {"state": "the surface after the step", "is": "a minimum", "lengths_Å": {"Si71–F106": 1.6}, "bonded_neighbours_Å": {"F106": "Si71 1.60"}, "bader_charges_e": {"Si71": 3.11, "F106": -0.86}, "gap_eV": {"r²SCAN+rVV10": 3.88, "HSE06-D3(BJ)": 4.56}, "band_edges_from_the_vacuum_eV": {"r²SCAN+rVV10": {"highest_filled": -4.91, "lowest_empty": -1.03}, "HSE06-D3(BJ)": {"highest_filled": -5.56, "lowest_empty": -1.0}}, "dipole_e_Å": 0.23}, {"state": "the first leaving gas", "is": "a molecule of H₂O", "lengths_Å": {"O108–H107": 0.96}, "stiff_vibrations_per_cm": [1632, 3778, 3881], "bonded_neighbours_Å": {"H107": "O108 0.96", "O108": "H107 0.96, H110 0.96"}, "bader_charges_e": {"H107": 0.62, "O108": -1.23}, "homo_lumo_gap_eV": {"r²SCAN+rVV10": 7.2, "HSE06-D3(BJ)": 7.95}}, {"state": "the second leaving gas", "is": "a molecule of NH₃", "lengths_Å": {"N103–H109": 1.01}, "stiff_vibrations_per_cm": [1661, 1664, 3448, 3569, 3572], "bonded_neighbours_Å": {"N103": "H104 1.01, H105 1.01, H109 1.01", "H109": "N103 1.01"}, "bader_charges_e": {"N103": -1.22, "H109": 0.41}, "homo_lumo_gap_eV": {"r²SCAN+rVV10": 6.21, "HSE06-D3(BJ)": 6.75}}]}, "structures": {"about": "Positions in Å of the reacting groups and the atoms that hold them, with the vacuum along +z. The minima and saddles are r²SCAN+rVV10's. The slab is periodic in its plane, so two bonded atoms may be printed a cell apart."}, "notes_on_the_results": {"doubts": ["The path's start lies 0.55 eV above the adsorbed complex. No path up to it was converged, so a higher saddle may lie there.", "No saddle was located for that, and one may lie higher."]}, "run_times": ["search for the step's paths with the learned potential PET-MAD and D3(BJ) (110 atoms): 10,543 s on 16 vCPUs (AMD EPYC).", "starts for a second search with the learned potential PET-MAD and D3(BJ) (110 atoms): 582 s on 8 vCPUs (AMD EPYC).", "searches for saddles and their ends with a learned potential, and not DFT (110 atoms): 220 s on one shared H100.", "single points on a second search's paths with the learned potential PET-MAD and D3(BJ) (110 atoms): 309 s on 4 vCPUs (AMD EPYC).", "r²SCAN+rVV10 relaxation in VASP, with the learned potential PET-MAD choosing the steps, 16 runs (103 to 110 atoms): 183 to 1,649 s each on 32 vCPUs (AMD EPYC, Intel Xeon).", "r²SCAN+rVV10 single point in VASP, after a rough start in RPBE, 22 runs (103 to 110 atoms): 154 to 507 s each on 32 vCPUs (AMD EPYC, Intel Xeon).", "r²SCAN+rVV10 relaxation of a molecule in VASP, with the learned potential PET-MAD choosing the steps, 5 runs (2 to 4 atoms): 79 to 125 s each on 8 vCPUs (AMD EPYC).", "r²SCAN+rVV10 single point of a molecule in VASP, after a rough start in RPBE, 5 runs (2 to 4 atoms): 91 to 123 s each on 8 vCPUs (AMD EPYC, Intel Xeon).", "r²SCAN+rVV10 search for saddles and their ends in VASP, with the learned potential PET-MAD choosing the steps (110 atoms): 6,024 s on 32 vCPUs (AMD EPYC).", "search for the lowest product with the learned potential PET-MAD and D3(BJ), 2 runs (107 to 110 atoms): 444 to 668 s each on 16 vCPUs (AMD EPYC).", "first guesses at the step's saddles with the learned potential PET-MAD and D3(BJ) (107 atoms): 478 s on 16 vCPUs (AMD EPYC).", "relaxations with a learned potential, and not DFT (103 atoms): 26 s on one shared H100.", "checks of the proposed structures with the learned potential PET-MAD and D3(BJ) (107 atoms): 70 s on 8 vCPUs (AMD EPYC).", "rev-vdW-DF2 single point of a molecule in VASP, after a rough start in RPBE, 4 runs (2 to 4 atoms): 34 to 41 s each on 8 vCPUs (AMD EPYC, Intel Xeon).", "RPBE single point of a molecule in VASP, after a rough start in RPBE, 4 runs (2 to 4 atoms): 15 to 21 s each on 8 vCPUs (AMD EPYC, Intel Xeon).", "HSE06-D3(BJ) single point of a molecule in VASP, after a rough start in RPBE, 4 runs (2 to 4 atoms): 25 to 34 s each on 8 vCPUs (AMD EPYC, Intel Xeon).", "rev-vdW-DF2 single point in VASP, after a rough start in RPBE, 6 runs (103 to 110 atoms): 128 to 307 s each on 16 vCPUs (AMD EPYC).", "RPBE single point in VASP, after a rough start in RPBE, 6 runs (103 to 110 atoms): 100 to 278 s each on 16 vCPUs (AMD EPYC).", "HSE06-D3(BJ) single point in VASP, after a rough start in RPBE, 6 runs (103 to 110 atoms): 163 to 282 s each on 32 vCPUs (AMD EPYC).", "r²SCAN+rVV10 force constants by finite differences in VASP, 6 runs (103 to 110 atoms): 1,474 to 3,963 s each on 32 vCPUs (AMD EPYC, Intel Xeon).", "r²SCAN+rVV10 force constants by finite differences in VASP, 4 runs (2 to 4 atoms): 263 to 425 s each on 8 vCPUs (AMD EPYC, Intel Xeon).", "search for adsorbed complexes with the learned potential PET-MAD and D3(BJ), 3 runs (110 atoms): 939 to 1,179 s each on 16 vCPUs (AMD EPYC)."]}